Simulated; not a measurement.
{"formula": "LiIn(CN2)2", "space_group": "Pbcn", "property": "infrared spectrum", "method": {"name": "r²SCAN, from the harmonic vibrations at Γ and the Born charges", "program": "dft", "known_error": "In our tests of r²SCAN on 200 measured infrared and Raman lines of 41 crystals, half of the frequencies were within 1.6% and nine in ten within 7%, soft ones worst, but no intensity was compared with a measurement."}, "notes": ["By symmetry, the optical modes are 11Ag + 13B1g + 11B2g + 13B3g, seen in Raman spectra alone; 12B1u + 10B2u + 12B3u, seen in infrared spectra alone; and 11Au, seen in neither.", "Only a few kinds of bond are examined in naming a mode's motion, so it may also stretch others.", "The lines are at their harmonic, transverse frequencies. Stability away from Γ wasn't calculated. Intensities are areas, averaged over directions and for a mole of the formula as it's written. A relative one has the largest as 100, and is null where symmetry forbids the line. Brackets give the direction of the field that is absorbed. Only the main shares of the kinetic energy are given.", "The remaining notes are on the crystal's structure and ground state.", "The gap in r²SCAN is typically 20 to 30% too narrow, by our tests."], "values": {"infrared_active_lines": 34, "strongest_line_cm-1": 2109, "its_intensity_km_per_mol": 6170, "total_intensity_km_per_mol": 9311, "highest_polar_longitudinal_frequency_cm-1": 2258, "lines": [{"frequency_cm-1": 40, "symmetry": "Au", "relative_intensity": null, "raman_active": false, "kinetic_energy": "In 63%, N 33%"}, {"frequency_cm-1": 41, "symmetry": "B3u (∥ a)", "relative_intensity": 0, "raman_active": false, "kinetic_energy": "In 66%, N 32%"}, {"frequency_cm-1": 88, "symmetry": "B1u (∥ c)", "relative_intensity": 0, "raman_active": false, "kinetic_energy": "N 55%, C 20%, In 17%", "motion": "shifts CN₂ groups"}, {"frequency_cm-1": 101, "symmetry": "B3g", "relative_intensity": null, "raman_active": true, "kinetic_energy": "N 43%, In 40%, C 16%"}, {"frequency_cm-1": 110, "symmetry": "B1g", "relative_intensity": null, "raman_active": true, "kinetic_energy": "In 78%, N 15%"}, {"frequency_cm-1": 118, "symmetry": "Ag", "relative_intensity": null, "raman_active": true, "kinetic_energy": "In 85%"}, {"frequency_cm-1": 123, "symmetry": "B3g", "relative_intensity": null, "raman_active": true, "kinetic_energy": "In 47%, N 34%"}, {"frequency_cm-1": 130, "symmetry": "B3u (∥ a)", "relative_intensity": 2, "raman_active": false, "kinetic_energy": "N 76%, C 15%", "motion": "shifts CN₂ groups"}, {"frequency_cm-1": 131, "symmetry": "B2g", "relative_intensity": null, "raman_active": true, "kinetic_energy": "In 81%"}, {"frequency_cm-1": 142, "symmetry": "Au", "relative_intensity": null, "raman_active": false, "kinetic_energy": "N 71%, C 22%", "motion": "shifts CN₂ groups"}, {"frequency_cm-1": 147, "symmetry": "Ag", "relative_intensity": null, "raman_active": true, "kinetic_energy": "N 72%, C 26%", "motion": "shifts CN₂ groups"}, {"frequency_cm-1": 153, "symmetry": "B1g", "relative_intensity": null, "raman_active": true, "kinetic_energy": "In 48%, N 39%"}, {"frequency_cm-1": 156, "symmetry": "B1u (∥ c)", "relative_intensity": 3, "raman_active": false, "kinetic_energy": "N 56%, In 26%"}, {"frequency_cm-1": 162, "symmetry": "B3g", "relative_intensity": null, "raman_active": true, "kinetic_energy": "N 57%, Li 29%"}, {"frequency_cm-1": 165, "symmetry": "B1u (∥ c)", "relative_intensity": 2, "raman_active": false, "kinetic_energy": "Li 52%, In 34%"}, {"frequency_cm-1": 167, "symmetry": "B3u (∥ a)", "relative_intensity": 0, "raman_active": false, "kinetic_energy": "Li 59%, N 33%"}, {"frequency_cm-1": 172, "symmetry": "B2g", "relative_intensity": null, "raman_active": true, "kinetic_energy": "N 85%"}, {"frequency_cm-1": 172, "symmetry": "B3g", "relative_intensity": null, "raman_active": true, "kinetic_energy": "In 80%"}, {"frequency_cm-1": 173, "symmetry": "B1g", "relative_intensity": null, "raman_active": true, "kinetic_energy": "In 35%, N 33%, Li 20%"}, {"frequency_cm-1": 175, "symmetry": "B2u (∥ b)", "relative_intensity": 5, "raman_active": false, "kinetic_energy": "N 48%, In 23%, C 21%", "motion": "shifts CN₂ groups"}, {"frequency_cm-1": 182, "symmetry": "B1g", "relative_intensity": null, "raman_active": true, "kinetic_energy": "N 49%, Li 32%"}, {"frequency_cm-1": 186, "symmetry": "B3u (∥ a)", "relative_intensity": 2, "raman_active": false, "kinetic_energy": "N 38%, Li 28%, In 23%"}, {"frequency_cm-1": 191, "symmetry": "Ag", "relative_intensity": null, "raman_active": true, "kinetic_energy": "N 66%, C 19%", "motion": "shifts CN₂ groups"}, {"frequency_cm-1": 206, "symmetry": "B1u (∥ c)", "relative_intensity": 0, "raman_active": false, "kinetic_energy": "Li 45%, In 32%"}, {"frequency_cm-1": 210, "symmetry": "B1g", "relative_intensity": null, "raman_active": true, "kinetic_energy": "N 49%, Li 32%"}, {"frequency_cm-1": 211, "symmetry": "B2u (∥ b)", "relative_intensity": 0, "raman_active": false, "kinetic_energy": "N 82%, C 17%", "motion": "shifts CN₂ groups"}, {"frequency_cm-1": 215, "symmetry": "B2g", "relative_intensity": null, "raman_active": true, "kinetic_energy": "N 75%, Li 17%"}, {"frequency_cm-1": 218, "symmetry": "Au", "relative_intensity": null, "raman_active": false, "kinetic_energy": "N 55%, Li 30%"}, {"frequency_cm-1": 229, "symmetry": "B3g", "relative_intensity": null, "raman_active": true, "kinetic_energy": "Li 69%, N 21%"}, {"frequency_cm-1": 233, "symmetry": "B1u (∥ c)", "relative_intensity": 0, "raman_active": false, "kinetic_energy": "N 65%, C 16%"}, {"frequency_cm-1": 233, "symmetry": "B3u (∥ a)", "relative_intensity": 5, "raman_active": false, "kinetic_energy": "Li 73%, N 17%"}, {"frequency_cm-1": 244, "symmetry": "B2u (∥ b)", "relative_intensity": 0, "raman_active": false, "kinetic_energy": "Li 66%, N 23%"}, {"frequency_cm-1": 247, "symmetry": "Au", "relative_intensity": null, "raman_active": false, "kinetic_energy": "N 61%, C 18%, Li 15%", "motion": "shifts CN₂ groups"}, {"frequency_cm-1": 252, "symmetry": "B1g", "relative_intensity": null, "raman_active": true, "kinetic_energy": "Li 68%, N 29%"}, {"frequency_cm-1": 259, "symmetry": "B3u (∥ a)", "relative_intensity": 2, "raman_active": false, "kinetic_energy": "N 62%, Li 26%", "motion": "turns CN₂ groups"}, {"frequency_cm-1": 263, "symmetry": "B3g", "relative_intensity": null, "raman_active": true, "kinetic_energy": "N 51%, Li 29%, C 19%"}, {"frequency_cm-1": 264, "symmetry": "Ag", "relative_intensity": null, "raman_active": true, "kinetic_energy": "Li 66%, N 20%"}, {"frequency_cm-1": 268, "symmetry": "B2g", "relative_intensity": null, "raman_active": true, "kinetic_energy": "N 45%, Li 33%, C 23%", "motion": "shifts CN₂ groups"}, {"frequency_cm-1": 273, "symmetry": "B1g", "relative_intensity": null, "raman_active": true, "kinetic_energy": "N 43%, Li 38%, C 17%"}, {"frequency_cm-1": 282, "symmetry": "B1u (∥ c)", "relative_intensity": 0, "raman_active": false, "kinetic_energy": "N 61%, Li 21%, C 16%"}, {"frequency_cm-1": 295, "symmetry": "Ag", "relative_intensity": null, "raman_active": true, "kinetic_energy": "N 65%, Li 17%, C 16%", "motion": "stretches In–N"}, {"frequency_cm-1": 301, "symmetry": "B3g", "relative_intensity": null, "raman_active": true, "kinetic_energy": "N 55%, Li 30%"}, {"frequency_cm-1": 303, "symmetry": "B2u (∥ b)", "relative_intensity": 0, "raman_active": false, "kinetic_energy": "N 63%"}, {"frequency_cm-1": 309, "symmetry": "Au", "relative_intensity": null, "raman_active": false, "kinetic_energy": "N 60%, C 27%", "motion": "shifts CN₂ groups"}, {"frequency_cm-1": 309, "symmetry": "B2g", "relative_intensity": null, "raman_active": true, "kinetic_energy": "N 67%, C 28%", "motion": "stretches In–N"}, {"frequency_cm-1": 316, "symmetry": "B3u (∥ a)", "relative_intensity": 4, "raman_active": false, "kinetic_energy": "N 58%, C 27%", "motion": "shifts CN₂ groups"}, {"frequency_cm-1": 334, "symmetry": "B2g", "relative_intensity": null, "raman_active": true, "kinetic_energy": "N 44%, Li 35%"}, {"frequency_cm-1": 336, "symmetry": "B3u (∥ a)", "relative_intensity": 7, "raman_active": false, "kinetic_energy": "N 54%, C 31%", "motion": "shifts CN₂ groups"}, {"frequency_cm-1": 341, "symmetry": "B1u (∥ c)", "relative_intensity": 0, "raman_active": false, "kinetic_energy": "Li 39%, N 35%, In 19%"}, {"frequency_cm-1": 346, "symmetry": "Au", "relative_intensity": null, "raman_active": false, "kinetic_energy": "Li 45%, N 35%"}, {"frequency_cm-1": 353, "symmetry": "B2u (∥ b)", "relative_intensity": 2, "raman_active": false, "kinetic_energy": "N 74%, C 16%", "motion": "stretches In–N"}, {"frequency_cm-1": 357, "symmetry": "Ag", "relative_intensity": null, "raman_active": true, "kinetic_energy": "N 95%", "motion": "turns CN₂ groups"}, {"frequency_cm-1": 363, "symmetry": "B3g", "relative_intensity": null, "raman_active": true, "kinetic_energy": "N 62%", "motion": "stretches In–N"}, {"frequency_cm-1": 365, "symmetry": "Ag", "relative_intensity": null, "raman_active": true, "kinetic_energy": "N 67%, C 25%", "motion": "shifts CN₂ groups"}, {"frequency_cm-1": 366, "symmetry": "B1g", "relative_intensity": null, "raman_active": true, "kinetic_energy": "N 58%, C 31%", "motion": "shifts CN₂ groups"}, {"frequency_cm-1": 377, "symmetry": "B1u (∥ c)", "relative_intensity": 1, "raman_active": false, "kinetic_energy": "N 72%", "motion": "turns CN₂ groups"}, {"frequency_cm-1": 389, "symmetry": "B3g", "relative_intensity": null, "raman_active": true, "kinetic_energy": "N 62%, C 19%", "motion": "stretches In–N"}, {"frequency_cm-1": 396, "symmetry": "B1g", "relative_intensity": null, "raman_active": true, "kinetic_energy": "N 77%, C 17%", "motion": "turns CN₂ groups"}, {"frequency_cm-1": 411, "symmetry": "B2g", "relative_intensity": null, "raman_active": true, "kinetic_energy": "N 61%, C 32%", "motion": "shifts CN₂ groups"}, {"frequency_cm-1": 421, "symmetry": "B2u (∥ b)", "relative_intensity": 0, "raman_active": false, "kinetic_energy": "N 75%, C 25%", "motion": "stretches In–N"}, {"frequency_cm-1": 425, "symmetry": "Au", "relative_intensity": null, "raman_active": false, "kinetic_energy": "N 78%, C 22%", "motion": "turns CN₂ groups"}, {"frequency_cm-1": 657, "symmetry": "Ag", "relative_intensity": null, "raman_active": true, "kinetic_energy": "C 64%, N 36%", "motion": "bends CN₂ groups"}, {"frequency_cm-1": 657, "symmetry": "B2u (∥ b)", "relative_intensity": 2, "raman_active": false, "kinetic_energy": "C 64%, N 36%", "motion": "bends CN₂ groups"}, {"frequency_cm-1": 657, "symmetry": "B1u (∥ c)", "relative_intensity": 0, "raman_active": false, "kinetic_energy": "C 63%, N 36%", "motion": "bends CN₂ groups"}, {"frequency_cm-1": 657, "symmetry": "B3g", "relative_intensity": null, "raman_active": true, "kinetic_energy": "C 64%, N 36%", "motion": "bends CN₂ groups"}, {"frequency_cm-1": 670, "symmetry": "B2g", "relative_intensity": null, "raman_active": true, "kinetic_energy": "C 62%, N 38%", "motion": "bends CN₂ groups"}, {"frequency_cm-1": 671, "symmetry": "Au", "relative_intensity": null, "raman_active": false, "kinetic_energy": "C 62%, N 38%", "motion": "bends CN₂ groups"}, {"frequency_cm-1": 671, "symmetry": "B3u (∥ a)", "relative_intensity": 0, "raman_active": false, "kinetic_energy": "C 62%, N 38%", "motion": "bends CN₂ groups"}, {"frequency_cm-1": 672, "symmetry": "B1g", "relative_intensity": null, "raman_active": true, "kinetic_energy": "C 62%, N 37%", "motion": "bends CN₂ groups"}, {"frequency_cm-1": 675, "symmetry": "Ag", "relative_intensity": null, "raman_active": true, "kinetic_energy": "C 61%, N 39%", "motion": "bends CN₂ groups"}, {"frequency_cm-1": 676, "symmetry": "B1u (∥ c)", "relative_intensity": 1, "raman_active": false, "kinetic_energy": "C 61%, N 39%", "motion": "bends CN₂ groups"}, {"frequency_cm-1": 688, "symmetry": "B3u (∥ a)", "relative_intensity": 0, "raman_active": false, "kinetic_energy": "C 61%, N 39%", "motion": "bends CN₂ groups"}, {"frequency_cm-1": 689, "symmetry": "B2g", "relative_intensity": null, "raman_active": true, "kinetic_energy": "C 60%, N 40%", "motion": "bends CN₂ groups"}, {"frequency_cm-1": 689, "symmetry": "Au", "relative_intensity": null, "raman_active": false, "kinetic_energy": "C 58%, N 42%", "motion": "bends CN₂ groups"}, {"frequency_cm-1": 692, "symmetry": "B1g", "relative_intensity": null, "raman_active": true, "kinetic_energy": "C 58%, N 42%", "motion": "bends CN₂ groups"}, {"frequency_cm-1": 695, "symmetry": "B2u (∥ b)", "relative_intensity": 0, "raman_active": false, "kinetic_energy": "C 58%, N 42%", "motion": "bends CN₂ groups"}, {"frequency_cm-1": 697, "symmetry": "B3g", "relative_intensity": null, "raman_active": true, "kinetic_energy": "C 57%, N 42%", "motion": "bends CN₂ groups"}, {"frequency_cm-1": 1324, "symmetry": "B2u (∥ b)", "relative_intensity": 0, "raman_active": false, "kinetic_energy": "N 99%", "motion": "stretches C–N symmetrically"}, {"frequency_cm-1": 1325, "symmetry": "B3u (∥ a)", "relative_intensity": 1, "raman_active": false, "kinetic_energy": "N 99%", "motion": "stretches C–N symmetrically"}, {"frequency_cm-1": 1329, "symmetry": "B1g", "relative_intensity": null, "raman_active": true, "kinetic_energy": "N 100%", "motion": "stretches C–N symmetrically"}, {"frequency_cm-1": 1330, "symmetry": "B1u (∥ c)", "relative_intensity": 0, "raman_active": false, "kinetic_energy": "N 99%", "motion": "stretches C–N symmetrically"}, {"frequency_cm-1": 1330, "symmetry": "Au", "relative_intensity": null, "raman_active": false, "kinetic_energy": "N 99%", "motion": "stretches C–N symmetrically"}, {"frequency_cm-1": 1334, "symmetry": "B3g", "relative_intensity": null, "raman_active": true, "kinetic_energy": "N 99%", "motion": "stretches C–N symmetrically"}, {"frequency_cm-1": 1336, "symmetry": "B2g", "relative_intensity": null, "raman_active": true, "kinetic_energy": "N 100%", "motion": "stretches C–N symmetrically"}, {"frequency_cm-1": 1343, "symmetry": "Ag", "relative_intensity": null, "raman_active": true, "kinetic_energy": "N 100%", "motion": "stretches C–N symmetrically"}, {"frequency_cm-1": 2034, "symmetry": "B3g", "relative_intensity": null, "raman_active": true, "kinetic_energy": "C 72%, N 28%", "motion": "stretches C–N antisymmetrically"}, {"frequency_cm-1": 2034, "symmetry": "B1u (∥ c)", "relative_intensity": 2, "raman_active": false, "kinetic_energy": "C 72%, N 28%", "motion": "stretches C–N antisymmetrically"}, {"frequency_cm-1": 2045, "symmetry": "Au", "relative_intensity": null, "raman_active": false, "kinetic_energy": "C 72%, N 28%", "motion": "stretches C–N antisymmetrically"}, {"frequency_cm-1": 2070, "symmetry": "Ag", "relative_intensity": null, "raman_active": true, "kinetic_energy": "C 71%, N 29%", "motion": "stretches C–N antisymmetrically"}, {"frequency_cm-1": 2071, "symmetry": "B2u (∥ b)", "relative_intensity": 5, "raman_active": false, "kinetic_energy": "C 70%, N 29%", "motion": "stretches C–N antisymmetrically"}, {"frequency_cm-1": 2072, "symmetry": "B1g", "relative_intensity": null, "raman_active": true, "kinetic_energy": "C 71%, N 29%", "motion": "stretches C–N antisymmetrically"}, {"frequency_cm-1": 2109, "symmetry": "B3u (∥ a)", "relative_intensity": 100, "raman_active": false, "kinetic_energy": "C 73%, N 27%", "motion": "stretches C–N antisymmetrically"}, {"frequency_cm-1": 2259, "symmetry": "B2g", "relative_intensity": null, "raman_active": true, "kinetic_energy": "C 69%, N 31%", "motion": "stretches C–N antisymmetrically"}]}, "structure": {"cell": {"a": 9.567, "b": 6.756, "c": 5.866}, "sites": [["Li", "4c", 0, 0.1135, 0.25], ["In", "4c", 0, 0.6326, 0.25], ["C", "8d", 0.2505, 0.122, 0.5833], ["N", "8d", 0.1241, 0.1286, 0.5905], ["N", "8d", 0.1204, 0.3879, 0.075]], "relaxed_in": "r²SCAN", "starting_structure": "a calculated one from the Materials Project"}, "ground_state": {"method": "r²SCAN", "program": "dft", "energy_above_hull_meV_per_atom": 0, "magnetic_order": "none"}, "notes_on_the_results": {"notes": ["The Born charges, as means over directions and each element's atoms, are 1.28 for Li, 3.86 for In, 1.42 for C and −1.99 for N. A line's dipole needn't follow from the mean Born charges, since their principal values run from 1.10 to 1.61 for Li, from −0.12 to 4.46 for C and from −3.99 to −0.82 for N."]}, "run_times": {"this_property": ["r²SCAN DFPT Γ-point phonons, permittivity and Born charges with their ground state (32 atoms, 24 k-points, further k-points of its own for the field's response): 77 s on 16 vCPUs (Intel Xeon)."]}}